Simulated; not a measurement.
{"material": "amorphous Sc₀.₇In₀.₃O₁.₅ on GaN", "family": "amorphous insulators on GaN and silicon carbide", "design": {"channel": "GaN", "host": "Sc", "guest": "In", "share": 0.3, "nitrogen": 0}, "what": "one cell of amorphous Sc₀.₇In₀.₃O₁.₅", "formula": "In13Sc31O66", "method": "Quenched from the melt with the learned potential PET-MAD, which also gave the vibrations, and relaxed with its cell in r²SCAN (our DFT code). The gap with vibrations is from one snapshot, so its difference from the gap at rest is noisy. A gap is at Γ. It passes over one filled level for every 20 anions, and up to as many empty ones that are spread over fewer than ten atoms. The optical permittivity is from r²SCAN in VASP.", "check_against_measurements": {"summary": "Barriers for holes were compared with 18 photoemission values from three groups, mostly of simple oxides on GaN. A change of insulator within one group's values was 0.63 eV off, against 1.03 eV for predicting no change, but among the metal oxides alone it was hardly better than predicting no change. Barriers for electrons failed the same check (1.6 eV off, no better than no change), and oxynitrides, the interface's own dipole and the other properties are unchecked.", "properties": {"barrier for holes": {"bar": "missed, with an error in a change of 0.63 eV, where 0.5 was allowed and predicting no change gives 1.03", "least_change_taken_as_resolved": "0.65 eV"}}, "failed": {"barrier for electrons": "an error in a change of 1.63 eV, against a bar of 0.50 and 1.60 for predicting no change"}}, "known_limit": "Against 12 measured cases on GaN and SiC, ten of this method's conduction edges were within about 0.8 eV, as often high as low. MgO's was about 3 eV too low, and that of an oxide of Al and Ti 1.5 eV too high. So a change in the barrier for electrons between insulators was no better than predicting none.", "caveats": ["By our own rule, a cell is partly crystallised if its cations' strongest Bragg peak is over half a perfect crystal's. Glassy ones have 0.15 to 0.4 of it, and some lie between.", "The hybrid's gaps of these glasses can miss those of real films by about 2 eV either way. Silica's is 9.9 eV against a measured 8.9 (Afanas'ev and Stesmans, 2000), and MgO's barriers on GaN are 2.3 eV for holes and 0.1 for electrons, against a measured 1.2 and 2.8 (Supardan and colleagues, 2019)."], "quench_ps": 14.7, "partly_crystallised": false, "gap_ev": {"r2scan": 3.306, "hse06": 4.282, "dielectric_dependent_pbe0": 4.968, "dielectric_dependent_pbe0_with_vibrations": 4.677}, "cations": {"In": {"anions_around": 5.385, "median_bond_angstrom": 2.159}, "Sc": {"anions_around": 5.645, "median_bond_angstrom": 2.113}}, "largest_force_left_ev_angstrom": 0.021, "structure_from_learned_potential": {"lattice_angstrom": [[11.41, 0.0, 0.0], [0.0, 11.41, 0.0], [0.0, 0.0, 11.41]], "sites_fractional": [["In", 0.6487, 0.3435, 0.8332], ["O", 0.1645, 0.8023, 0.1472], ["O", 0.385, 0.5411, 0.1313], ["In", 0.9026, 0.9408, 0.4626], ["O", 0.2527, 0.8218, 0.9311], ["O", 0.8211, 0.8055, 0.5591], ["O", 0.7898, 0.6523, 0.3574], ["Sc", 0.8838, 0.5832, 0.8574], ["O", 0.4177, 0.5397, 0.5863], ["O", 0.0673, 0.2522, 0.3631], ["O", 0.5125, 0.0115, 0.9198], ["O", 0.7003, 0.4121, 0.4705], ["O", 0.158, 0.579, 0.0019], ["O", 0.9705, 0.4464, 0.4793], ["Sc", 0.1721, 0.1718, 0.8204], ["In", 0.1473, 0.0778, 0.3462], ["Sc", 0.1956, 0.9661, 0.0652], ["O", 0.6, 0.7303, 0.6018], ["In", 0.0127, 0.9506, 0.7995], ["Sc", 0.0675, 0.3049, 0.5498], ["O", 0.9142, 0.3076, 0.6506], ["In", 0.4247, 0.9474, 0.3027], ["Sc", 0.6876, 0.4971, 0.3239], ["O", 0.4177, 0.3002, 0.6429], ["Sc", 0.8554, 0.6475, 0.1683], ["O", 0.2606, 0.9245, 0.376], ["O", 0.0551, 0.7438, 0.7939], ["O", 0.0164, 0.9123, 0.9828], ["O", 0.0319, 0.6321, 0.2373], ["Sc", 0.6371, 0.6171, 0.9641], ["Sc", 0.5786, 0.3272, 0.5698], ["O", 0.9216, 0.6804, 0.0041], ["O", 0.9898, 0.1389, 0.802], ["O", 0.5568, 0.8226, 0.2614], ["Sc", 0.678, 0.0418, 0.8677], ["In", 0.9814, 0.3371, 0.2287], ["O", 0.8537, 0.467, 0.2356], ["Sc", 0.2479, 0.3328, 0.3405], ["O", 0.7595, 0.4713, 0.9348], ["O", 0.3717, 0.9483, 0.1107], ["O", 0.2868, 0.8045, 0.6123], ["Sc", 0.2075, 0.5726, 0.1687], ["In", 0.8236, 0.4553, 0.5967], ["O", 0.8229, 0.9357, 0.8117], ["O", 0.3248, 0.1722, 0.3521], ["In", 0.5032, 0.6661, 0.1872], ["Sc", 0.0954, 0.7422, 0.9917], ["Sc", 0.6562, 0.7704, 0.4266], ["Sc", 0.4377, 0.4101, 0.0211], ["O", 0.5192, 0.5135, 0.8842], ["Sc", 0.2057, 0.9622, 0.6004], ["O", 0.7989, 0.8079, 0.15], ["O", 0.8813, 0.2848, 0.0866], ["Sc", 0.3921, 0.5575, 0.4172], ["Sc", 0.9574, 0.5885, 0.3879], ["In", 0.2509, 0.727, 0.7705], ["O", 0.7353, 0.9375, 0.3741], ["Sc", 0.4599, 0.8688, 0.6311], ["O", 0.6616, 0.217, 0.6734], ["O", 0.0301, 0.9353, 0.3415], ["O", 0.4463, 0.7598, 0.7875], ["O", 0.3932, 0.2617, 0.1368], ["O", 0.1673, 0.1328, 0.5332], ["O", 0.2404, 0.5482, 0.7627], ["O", 0.6727, 0.5696, 0.1349], ["O", 0.5844, 0.302, 0.9977], ["O", 0.2735, 0.6482, 0.3221], ["O", 0.5411, 0.0763, 0.2162], ["O", 0.5227, 0.9109, 0.4668], ["O", 0.1546, 0.106, 0.1654], ["O", 0.7711, 0.2007, 0.8656], ["O", 0.6516, 0.4581, 0.6914], ["Sc", 0.4441, 0.1024, 0.0522], ["O", 0.5502, 0.6153, 0.3635], ["Sc", 0.5008, 0.2464, 0.2862], ["Sc", 0.8398, 0.1642, 0.6946], ["Sc", 0.1559, 0.4464, 0.8817], ["O", 0.2776, 0.1106, 0.9693], ["O", 0.4136, 0.3935, 0.3621], ["Sc", 0.1446, 0.7874, 0.3242], ["Sc", 0.2227, 0.2466, 0.0733], ["O", 0.163, 0.3939, 0.1924], ["O", 0.0255, 0.9138, 0.6127], ["O", 0.7372, 0.7169, 0.8612], ["O", 0.7307, 0.989, 0.0249], ["O", 0.875, 0.6074, 0.6813], ["O", 0.6325, 0.3489, 0.2363], ["O", 0.8238, 0.0819, 0.5434], ["In", 0.6837, 0.9453, 0.196], ["Sc", 0.7268, 0.8122, 0.7054], ["O", 0.5305, 0.7432, 0.0247], ["O", 0.9805, 0.4429, 0.8592], ["Sc", 0.9854, 0.7376, 0.6234], ["O", 0.2133, 0.4038, 0.4948], ["Sc", 0.4279, 0.8542, 0.9465], ["O", 0.1836, 0.0053, 0.7676], ["Sc", 0.7295, 0.3785, 0.0947], ["In", 0.6451, 0.0458, 0.5216], ["Sc", 0.2942, 0.4242, 0.65], ["In", 0.361, 0.1685, 0.5333], ["O", 0.3763, 0.0204, 0.6265], ["O", 0.3008, 0.36, 0.9407], ["O", 0.1659, 0.3157, 0.7148], ["O", 0.6233, 0.9562, 0.6934], ["In", 0.5263, 0.6004, 0.7155], ["O", 0.0984, 0.272, 0.9555], ["O", 0.5447, 0.1853, 0.4564], ["Sc", 0.8431, 0.8536, 0.9844], ["Sc", 0.9311, 0.281, 0.915], ["O", 0.0525, 0.7091, 0.4682]]}, "structure_after_r2scan": {"lattice_angstrom": [[11.338, 0.168, -0.251], [0.168, 11.028, -0.211], [-0.251, -0.211, 11.725]], "sites_fractional": [["In", 0.6283, 0.3302, 0.8245], ["O", 0.1696, 0.7827, 0.1392], ["O", 0.3796, 0.5456, 0.1216], ["In", 0.9114, 0.9218, 0.4609], ["O", 0.2561, 0.8163, 0.9331], ["O", 0.8177, 0.7918, 0.55], ["O", 0.7894, 0.6594, 0.343], ["Sc", 0.8579, 0.5761, 0.8613], ["O", 0.4396, 0.5233, 0.5933], ["O", 0.0693, 0.2735, 0.3695], ["O", 0.5136, 0.009, 0.9211], ["O", 0.7014, 0.4336, 0.4756], ["O", 0.1398, 0.564, 0.9997], ["O", 0.9845, 0.5257, 0.5363], ["Sc", 0.1766, 0.17, 0.8303], ["In", 0.149, 0.088, 0.3435], ["Sc", 0.2007, 0.9617, 0.0696], ["O", 0.5985, 0.7292, 0.5956], ["In", 0.0104, 0.9441, 0.7943], ["Sc", 0.0812, 0.3025, 0.5558], ["O", 0.9167, 0.3038, 0.6081], ["In", 0.4305, 0.9527, 0.3], ["Sc", 0.6951, 0.4961, 0.322], ["O", 0.4313, 0.2944, 0.6568], ["Sc", 0.8563, 0.6467, 0.1638], ["O", 0.2638, 0.9248, 0.3539], ["O", 0.0657, 0.7448, 0.7872], ["O", 0.033, 0.9208, 0.9821], ["O", 0.0272, 0.6361, 0.2329], ["Sc", 0.6252, 0.5993, 0.9659], ["Sc", 0.5721, 0.3527, 0.5631], ["O", 0.9102, 0.6878, 0.9942], ["O", 0.9858, 0.1405, 0.801], ["O", 0.5657, 0.825, 0.2598], ["Sc", 0.6786, 0.0291, 0.8685], ["In", 0.9882, 0.3226, 0.2169], ["O", 0.8679, 0.4607, 0.2583], ["Sc", 0.2466, 0.3559, 0.3498], ["O", 0.7557, 0.4504, 0.944], ["O", 0.3791, 0.9475, 0.1102], ["O", 0.2923, 0.7969, 0.6015], ["Sc", 0.202, 0.5816, 0.1637], ["In", 0.8272, 0.4698, 0.6062], ["O", 0.8253, 0.9069, 0.8327], ["O", 0.321, 0.1853, 0.3543], ["In", 0.5059, 0.6636, 0.1868], ["Sc", 0.0998, 0.7357, 0.9726], ["Sc", 0.6619, 0.7747, 0.4279], ["Sc", 0.425, 0.4045, 0.013], ["O", 0.5096, 0.4925, 0.8787], ["Sc", 0.2021, 0.9607, 0.601], ["O", 0.8176, 0.818, 0.1601], ["O", 0.8745, 0.2713, 0.0858], ["Sc", 0.4, 0.5772, 0.4316], ["Sc", 0.9558, 0.5887, 0.3808], ["In", 0.256, 0.7363, 0.7624], ["O", 0.7378, 0.9448, 0.3779], ["Sc", 0.4684, 0.8729, 0.6312], ["O", 0.6654, 0.2239, 0.6527], ["O", 0.0276, 0.9508, 0.3367], ["O", 0.4454, 0.7665, 0.7848], ["O", 0.3913, 0.2689, 0.136], ["O", 0.1684, 0.1312, 0.5289], ["O", 0.2403, 0.5506, 0.7703], ["O", 0.6738, 0.5568, 0.1352], ["O", 0.5726, 0.2829, 0.9917], ["O", 0.2624, 0.6334, 0.3303], ["O", 0.5414, 0.0821, 0.2178], ["O", 0.5243, 0.9193, 0.4689], ["O", 0.145, 0.1156, 0.1657], ["O", 0.7631, 0.1924, 0.8537], ["O", 0.6655, 0.4566, 0.7008], ["Sc", 0.4501, 0.1063, 0.0527], ["O", 0.5504, 0.6203, 0.3608], ["Sc", 0.4973, 0.2541, 0.2895], ["Sc", 0.8417, 0.1756, 0.6856], ["Sc", 0.1431, 0.4417, 0.8688], ["O", 0.2726, 0.1036, 0.9776], ["O", 0.4176, 0.407, 0.3722], ["Sc", 0.1361, 0.7905, 0.3154], ["Sc", 0.2171, 0.2505, 0.0776], ["O", 0.1613, 0.3959, 0.1941], ["O", 0.0293, 0.8991, 0.6149], ["O", 0.6902, 0.6819, 0.8385], ["O", 0.7328, 0.0004, 0.0353], ["O", 0.8589, 0.6351, 0.7025], ["O", 0.6349, 0.3425, 0.2377], ["O", 0.8311, 0.0545, 0.5659], ["In", 0.6894, 0.9514, 0.2028], ["Sc", 0.7377, 0.7959, 0.701], ["O", 0.5305, 0.7363, 0.0284], ["O", 0.9619, 0.4328, 0.8347], ["Sc", 0.9901, 0.7114, 0.6137], ["O", 0.2212, 0.4051, 0.511], ["Sc", 0.4298, 0.8527, 0.9475], ["O", 0.1848, 0.0006, 0.7664], ["Sc", 0.7141, 0.3564, 0.091], ["In", 0.6497, 0.0542, 0.5294], ["Sc", 0.3064, 0.4245, 0.6639], ["In", 0.3667, 0.1704, 0.5322], ["O", 0.372, 0.024, 0.6282], ["O", 0.2912, 0.3432, 0.9296], ["O", 0.1714, 0.3115, 0.7178], ["O", 0.629, 0.9546, 0.6998], ["In", 0.5431, 0.6086, 0.7232], ["O", 0.089, 0.2787, 0.9584], ["O", 0.542, 0.1949, 0.4549], ["Sc", 0.8645, 0.8769, 0.0077], ["Sc", 0.9188, 0.2799, 0.918], ["O", 0.0338, 0.7374, 0.4463]]}, "run_times": ["r²SCAN and HSE06 on the channel's crystal in our DFT code (4 atoms): 11 s on 16 vCPUs (Intel Xeon).", "melt, quench and vibrations of the glass with PET-MAD, 6 runs (110 atoms): 2,743 to 2,932 s each on 4 vCPUs (AMD EPYC).", "r²SCAN relaxation of the glass in our DFT code, 6 runs (110 atoms): 139 to 456 s each on 16 vCPUs (AMD EPYC, Intel Xeon).", "levels of the glass in our DFT code, once with HSE06 and twice with dielectric-dependent PBE0, 6 runs (110 atoms): 276 to 1,005 s each on 16 vCPUs (AMD EPYC, Intel Xeon).", "melt and quench of the insulator on the channel with PET-MAD, 10 runs (292 atoms): 1,106 to 3,552 s each on 16 vCPUs (AMD EPYC).", "r²SCAN relaxation of the stack in our DFT code, 10 runs (382 atoms): 344 to 831 s each on 16 vCPUs (AMD EPYC)."]}